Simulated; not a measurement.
{"formula": "CoV3O8", "space_group": "P1", "property": "magnetic ground state among collinear orders", "method": {"name": "r²SCAN+U (U = 2.3 eV on Co and 1 eV on V)", "program": "dft", "known_error": "On oxides and halides with a U in our tests, it told rightly whether a magnet has a net moment or is an antiferromagnet in 158 of 184, missed measured ordered moments by 0.3 μB on average, and gave an order to 10 of 11 that really have none. Its competing phases and elements may have used one too. Put on one zero, their energies agreed within 0.13 meV per atom in nine of ten, but about one magnetic run in fifty ended in another state."}, "notes": ["The moments are spins alone, and a site's is that within a sphere whose radius is about 0.4 of its atom's shortest bond.", "A label such as V3 counts that element's sites, in the structure's order.", "In our tests on oxides, the gap in r²SCAN with a U missed measured ones by 0.5 eV on average, and was about as often too wide as too narrow."], "caution": "Some of these results are doubtful; see the notes after them.", "structure": {"cell": {"a": 5.721, "b": 5.799, "c": 7.907, "alpha": 89.77, "beta": 89.67, "gamma": 89.74}, "sites": [["Co", "1a", 0, 0, 0], ["V", "1a", 0.0654, 0.5022, 0.7488], ["V", "1a", 0.4976, -0.0134, 0.2528], ["V", "1a", 0.5682, 0.4857, 0.5003], ["O", "1a", 0.0223, 0.2957, 0.8906], ["O", "1a", 0.0504, 0.7608, 0.8366], ["O", "1a", 0.2278, 0.9835, 0.1771], ["O", "1a", 0.3449, 0.4632, 0.6534], ["O", "1a", 0.5346, 0.7514, 0.3948], ["O", "1a", 0.5432, 0.2445, 0.3671], ["O", "1a", 0.693, 0.9699, 0.0982], ["O", "1a", 0.8511, 0.4822, 0.5884]], "relaxed_in": "r²SCAN+U (U = 2.3 eV on Co and 1 eV on V)", "starting_structure": "a calculated one from the Alexandria database"}, "values": {"magnetic_order": "antiferromagnetic", "kind_of_order_is_decided_in_this_method": true, "net_moment_μB_per_formula_unit": 0.0, "site_moments_μB": {"Co": [2.48, -2.48], "V3": [0.62, -0.62]}, "list_of_orders": [{"order": "the ground state's order (spins opposed in none of the Co–V3 pairs at 5.44 Å, all at 5.52 Å and all of the Co–Co pairs at 5.72 Å)", "energy_meV_per_magnetic_atom": -7.7}, {"order": "spins opposed in half of the Co–V3 pairs at 5.44 Å, all at 5.52 Å and all of the Co–Co pairs at 5.72 Å", "energy_meV_per_magnetic_atom": -7.4}, {"order": "spins opposed in all of the Co–V3 pairs at 5.44 Å, none at 5.52 Å and all of the Co–Co pairs at 5.72 Å", "energy_meV_per_magnetic_atom": -7.1}, {"order": "parallel spins", "energy_meV_per_magnetic_atom": 0}]}, "ground_state": {"method": "r²SCAN+U", "program": "dft", "energy_above_hull_meV_per_atom": 78}, "notes_on_the_results": {"notes": ["By their coarse meshes of k-points, the list's energies can be several meV off.", "The crystal lies 78 meV per atom above another structure of this formula, one from the Materials Project in space group Iba2.", "Spins are parallel out to 5.44 Å, and opposed in all of the Co–V3 pairs at 5.52 Å and in all at 5.56 Å. The spins form alternating (110) layers, 4.1 Å apart.", "This is the lowest state found from 17 collinear starts. The list's distances and energies, per magnetic atom, are from rougher runs with fewer k-points, on the structure relaxed from parallel spins. With the full k-points, and relaxed only where that promised a gain, this state lies 7.7 meV per magnetic atom below parallel spins. Relaxing this order promised next to no gain, so its structure is the one to which the parallel start relaxed. The list leaves out further states, from −7.1 up. The atoms that count as magnetic here are all of the Co and 1/3 of the V.", "The electrons with a U may settle in several states, and this is the lowest that a search found in this cell."]}}